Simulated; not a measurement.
{"formula": "Ca2Mg5Ag4", "space_group": "Fmmm", "property": "orbital make-up of the electronic states", "method": {"name": "r²SCAN, with Löwdin's projections of the states", "program": "our DFT code", "known_error": "In our tests on 61 crystals, our DFT code and VASP agreed within 0.05 eV on a centre and 1 point on a share nine times in ten, but another choice of orbitals often changes a share by 10 to 60% of itself, and typically moves a centre by 0.1 eV, or by 0.3 for an early metal's d and 0.7 for a metal's p."}, "notes": ["Our DFT code projects the states on free atoms' orbitals, made orthogonal by Löwdin's method, and our own script averages over energy, so counts and shares are approximate.", "A shell's centre is the mean energy of the middle 80% of its filled states, over all its element's atoms, and its marks are the means around their 10% and 90% points. Its count includes its share of the bonds, so a formally empty shell has one too.", "Energies are from the Fermi level, and states are counted down to −12 eV. A shell may have gaps between its marks, so its centre is a mean and needn't be a level. Weight in a distant band can pull a mark far out, and the centre too.", "Densities of states are of both spins, and are converged to about 5%, except beside narrow peaks and in dips. Those at the Fermi level are averaged over about 0.1 eV, so beside a steep edge they take in its tail.", "The empty d shell of Ca is projected on for the shares, and not for the counts.", "The d shell of Ca is wide enough to take in part of the neighbours' states, so its weight at the Fermi level can be too high."], "caution": "Some of these results are doubtful; see the notes after them.", "values": {"filled_shells": {"Ag 4d": {"electrons_per_atom": 9.9, "centre_eV": -5.14, "lower_mark_eV": -5.5, "upper_mark_eV": -4.5}}, "states_at_the_fermi_level_per_eV_per_atom": 0.47, "mean_states_per_eV_per_atom_in_ranges_from_the_fermi_level": {"−1.5 to 0 eV": 0.39, "−0.3 to 0 eV": 0.49, "0 to 0.3 eV": 0.47, "0 to 1.5 eV": 0.4}, "shares_at_the_fermi_level_percent": {"Ca 3d": 24, "Ag 4d": 2, "the rest": 74}, "states_at_the_fermi_level_per_eV_per_atom_of_its_element": {"Ca 3d": 0.62, "Ag 4d": 0.024}}, "structure": {"cell": {"a": 5.966, "b": 9.749, "c": 17.772}, "sites": [["Ca", "8i", 0, 0, 0.3711], ["Mg", "4a", 0, 0, 0], ["Mg", "8e", 0.25, 0.25, 0], ["Mg", "8f", 0.25, 0.25, 0.25], ["Ag", "16m", 0, 0.1563, 0.1292]], "relaxed_in": "r²SCAN", "starting_structure": "a calculated one from the Alexandria database"}, "ground_state": {"method": "r²SCAN", "program": "our DFT code", "energy_above_hull_meV_per_atom": 97, "magnetic_order": "none"}, "notes_on_the_results": {"notes": ["Within 1.5 eV of the Fermi level the density of states, per eV and atom and averaged over about 0.1 eV, is highest (0.50) at the upper end of that range. Within 1.5 eV of the Fermi level it is lowest (0.30) at +0.55 eV.", "The rest of the states lies in shells that aren't named, such as most elements' outer s, or in no orbital, as between the atoms. At the Fermi level it is so large that the named shells are a poor description. Most metals' empty p shells aren't projected on, so their neighbours' counts and shares take in part of that weight."]}, "run_times": {"this_property": ["Our DFT code, r²SCAN single point with density of states, 2 runs (11 atoms, 7×7×7 k-mesh, 14×14×14 k-mesh for the density of states): 60 to 74 s each on 16 vCPUs (Intel Xeon).", "Of these, the runs added for the analysis of the shells (methods run: r²SCAN) used 20 vCPU-minutes.", "Of these, the runs added for the analysis of the Fermi level (methods run: r²SCAN) used 16 vCPU-minutes.", "A calculation may also rest on runs that weren't added for it."]}}